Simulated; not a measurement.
{"formula": "Gd10C4Cl17", "space_group": "P-1", "property": "band gap", "method": {"name": "HSE06, without phonons or spin–orbit coupling", "program": "dft", "known_error": "In our tests on 150 semiconductors to which it gave 1 to 4 eV, HSE06 missed the measured gap by 0.3 eV on average, and was up to about 1 eV too narrow in ionic ones."}, "notes": ["Whether the gap is direct is judged in the zone of the magnetic cell, which is twice as large as the crystal's primitive cell and folds its bands.", "HSE06 with spin–orbit coupling isn't set up here for magnets.", "The remaining notes are on the crystal's structure and ground state.", "r²SCAN+rVV10 can choose the wrong magnetic order, or give one to a crystal that really has none."], "caution": "The crystal's structure or ground state is in some doubt; see the notes after the results.", "structure": {"cell": {"a": 8.486, "b": 9.148, "c": 11.427, "alpha": 104.58, "beta": 96.06, "gamma": 111.36}, "sites": [["Gd", "2i", 0.0758, 0.9195, 0.7667], ["Gd", "2i", 0.2008, 0.5895, 0.8062], ["Gd", "2i", 0.3485, 0.0144, 0.0616], ["Gd", "2i", 0.4063, 0.8667, 0.6343], ["Gd", "2i", 0.4938, 0.2866, 0.8419], ["C", "2i", 0.3237, 0.859, 0.8357], ["C", "2i", 0.3946, 0.029, 0.842], ["Cl", "1a", 0, 0, 0], ["Cl", "2i", 0.1079, 0.4048, 0.2535], ["Cl", "2i", 0.0971, 0.8458, 0.5318], ["Cl", "2i", 0.159, 0.2542, 0.7859], ["Cl", "2i", 0.1821, 0.677, 0.0573], ["Cl", "2i", 0.261, 0.0873, 0.2922], ["Cl", "2i", 0.2975, 0.5366, 0.5905], ["Cl", "2i", 0.4524, 0.367, 0.0904], ["Cl", "2i", 0.4658, 0.8117, 0.3907]], "relaxed_in": "r²SCAN+rVV10", "starting_structure": "a calculated one from the Open Quantum Materials Database"}, "values": {"band_gap_eV": 1.4, "gap_type": "direct", "least_direct_gap_eV": 1.4, "band_gap_with_spin_orbit_eV": null}, "ground_state": {"method": "r²SCAN+rVV10", "program": "dft", "energy_above_hull_meV_per_atom": 0, "band_gap_eV": 1.01, "magnetic_order": "antiferromagnetic"}, "notes_on_the_results": {"notes": ["The remaining notes are on the crystal's structure and ground state.", "In rougher runs, whose k-points may differ, another magnetic order lies only 2.4 meV per Gd above the one that is given, and has a gap in r²SCAN+rVV10 that is about 0.3 eV narrower."]}, "run_times": {"this_property": ["HSE06 single point, 2 runs (62 atoms, 4 k-points, spin-polarised): 1.7 to 1.8 min each on 32 vCPUs (AMD EPYC).", "PBEsol+U single point (62 atoms, 4 k-points, spin-polarised): 15 s on 16 vCPUs (AMD EPYC).", "Together these used 2.0 vCPU-hours."]}}